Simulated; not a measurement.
{"formula": "La4Zr3O12", "space_group": "P1", "property": "point defect", "of": {"defect": "O vacancy", "site": ["O", "1a", 0.663, 0.4872, 0.1846]}, "method": {"name": "HSE06 supercell at one k-point, with the atoms held where r²SCAN left them after a search in PBEsol, and corrected for its size", "program": "VASP 6.6.1, with our DFT code for the band gap and the permittivities, and pydefect 0.10.1 for the correction", "known_error": "Seven anion vacancies' levels were 0.5 eV from measured ones on average."}, "notes": ["The remaining notes are on the crystal's structure and ground state.", "The gap in r²SCAN is typically 20 to 30% too narrow, by our tests."], "caution": "Some of these results are doubtful; see the notes after them.", "structure": {"cell": {"a": 6.622, "b": 6.635, "c": 6.638, "alpha": 98.03, "beta": 98.81, "gamma": 100.44}, "sites": [["La", "1a", 0, 0, 0], ["La", "1a", 0.0981, 0.2662, 0.5671], ["La", "1a", 0.4024, 0.788, 0.7201], ["La", "1a", 0.5629, 0.0938, 0.2636], ["Zr", "1a", 0.3245, 0.5352, 0.1561], ["Zr", "1a", 0.7177, 0.4068, 0.8758], ["Zr", "1a", 0.8445, 0.7008, 0.4631], ["O", "1a", 0.023, 0.3791, 0.9584], ["O", "1a", 0.1016, 0.9446, 0.6737], ["O", "1a", 0.1052, 0.5824, 0.4159], ["O", "1a", 0.275, 0.2513, 0.2676], ["O", "1a", 0.2855, 0.81, 0.0546], ["O", "1a", 0.3974, 0.4544, 0.8392], ["O", "1a", 0.5244, 0.7588, 0.4076], ["O", "1a", 0.6384, 0.0971, 0.9184], ["O", "1a", 0.663, 0.4872, 0.1846], ["O", "1a", 0.7522, 0.3183, 0.5696], ["O", "1a", 0.7701, 0.6994, 0.7692], ["O", "1a", 0.8801, 0.9529, 0.3097]], "relaxed_in": "r²SCAN", "starting_structure": "a guess, made by putting other elements into another crystal's structure, and relaxing or resizing it with learned potentials"}, "values": {"host_band_gap_eV": 5.47, "stable_charges": [2, 1, 0, -1, -2], "transition_levels": [{"charges": "+2/+1", "above_valence_band_eV": 4.13, "below_conduction_band_eV": 1.34}, {"charges": "+1/0", "above_valence_band_eV": 4.42, "below_conduction_band_eV": 1.05}, {"charges": "0/-1", "above_valence_band_eV": 4.73, "below_conduction_band_eV": 0.74}, {"charges": "-1/-2", "above_valence_band_eV": 5.33, "below_conduction_band_eV": 0.14}]}, "ground_state": {"method": "r²SCAN", "program": "our DFT code", "energy_above_hull_meV_per_atom": 65, "magnetic_order": "none"}, "notes_on_the_results": {"notes": ["Charges from +2 to −2 were calculated, in a supercell of 57 atoms whose images lie 9.5 Å apart. There, at one mean-value k-point, away from Γ, VASP relaxed 13 defect structures with PBEsol, and then, with r²SCAN, the best at each charge that the defect held. A relaxation stops, often at its first step in the second functional, once it is predicted to gain under 4 meV more in the first or 8 meV in the second, and that gain is counted. One that runs out of steps may have up to 50 meV left. The size correction (after Kumagai and Oba) uses a static permittivity of 22 to 30 by axis. Of three sites it is on the one that is lowest at a charge of +2, by 0.31 and 0.84 eV in PBEsol. Its other charges were started only there, and on another site its levels may differ. Of the twelve sites that O has, only three were calculated.", "VASP then ran HSE06 on five of the defect's structures and on the perfect cell, with the atoms held. Those are the states that were stable in r²SCAN or might become so, and the hybrid hasn't tested any other charge. The valence-band top is the perfect cell's highest level, moved by r²SCAN's step from its k-point to the true top, and the gap of 5.5 eV is HSE06's by our DFT code.", "As the Fermi level rises through the gap, the defect's charge goes from +2 to +1, then 0, then −1, then −2. (+2/+1) lies 4.13 eV above the valence-band top and 1.34 eV below the conduction-band bottom. (+1/0) lies 4.42 eV above the valence-band top and 1.05 eV below the conduction-band bottom. (0/−1) lies 4.73 eV above the valence-band top and 0.74 eV below the conduction-band bottom. (−1/−2) lies 5.33 eV above the valence-band top and 0.14 eV below the conduction-band bottom.", "Counting from the valence-band top, the study from r²SCAN's energies, in the same gap, has (+2/+1) at 4.04 eV; (+1/0) at 4.36 eV; (0/−1) at 4.62 eV; (−1/−2) at 5.23 eV.", "At a charge of +2, its 3 nearest Zr (at first 2.15 to 2.30 Å away) move about 0.25 Å outwards, and its nearest O (at first 2.56 Å away) moves about 0.4 Å inwards. At a charge of +1, with one unpaired electron and 56% of the atoms' spin on two Zr, its 3 nearest Zr (at first 2.15 to 2.30 Å away) move about 0.15 Å outwards, and its nearest O (at first 2.56 Å away) moves about 0.25 Å inwards. At a charge of 0, its 3 nearest Zr (at first 2.15 to 2.30 Å away) move about 0.05 Å outwards, and its nearest O (at first 2.56 Å away) moves about 0.15 Å inwards. At a charge of −1, with one unpaired electron and 44% of the atoms' spin on one Zr and one La, its 3 nearest Zr (at first 2.15 to 2.30 Å away) move about 0.1 Å outwards, and its nearest O (at first 2.56 Å away) moves about 0.1 Å inwards. At a charge of −2, its 3 nearest Zr (at first 2.15 to 2.30 Å away) move about 0.05 Å inwards, and its nearest O (at first 2.56 Å away) moves about 0.05 Å inwards.", "Much of the conduction-band bottom lies on La, whose 4f levels r²SCAN misplaces, so the defect's levels are less sure than usual. That near the conduction-band bottom, and at so high a charge, (−1/−2) may not lie in the gap at all, given the error of the correction for the cell's size.", "In the study in r²SCAN, the last electron at a charge of −2 is bound hardly more deeply, if at all, than one that traps itself in the perfect crystal, which gains 0.66 eV with its self-interaction avoided. So it may belong or pass to the host, and that charge may not be stable. HSE06 often makes so wide a gap too narrow, by a few tenths of an eV or, in the widest, by over 2 eV, so levels may lie further from one edge or both than is given, and one just inside the true gap may be missed.", "The remaining notes are on the crystal's structure and ground state.", "Another structure of this formula, one built by analogy with a form of Y₄Zr₃O₁₂, in space group P-1, lies 24 meV per atom below the crystal."]}, "run_times": {"this_property": ["Our DFT code, r²SCAN single point (19 atoms, 36 k-points): 22 s on 4 vCPUs (AMD EPYC).", "Our DFT code, HSE06 single point with band energies (19 atoms, 3×3×3 k-mesh, bands at 6 k-points): 2.9 min on 16 vCPUs (AMD EPYC).", "Our DFT code, r²SCAN single point with band energies (19 atoms, 75 k-points, bands at 4 k-points): 12 s on 16 vCPUs (AMD EPYC).", "Our DFT code, r²SCAN DFPT Γ-point phonons, permittivity and Born charges with their ground state (19 atoms, 36 k-points, further k-points of its own for the field's response): 81 s on 16 vCPUs (AMD EPYC).", "pydefect, finite-size charge corrections, 19 runs: 2 to 3 s each on 4 vCPUs (AMD EPYC), summing to 48 s.", "Its runs, timed or not, include those on the perfect crystal, and the semilocal search for the defect's structures."]}}